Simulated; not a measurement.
{"formula": "SrNiGeN", "space_group": "P4/nmm", "property": "relaxed structure and formation energy", "method": {"name": "r²SCAN", "program": "dft", "known_error": "On compounds other than oxides and halides in our tests, it missed measured formation enthalpies by 0.06 eV per atom and volumes by 1.6% on average. Its competing phases and elements may have used one too. Put on one zero, their energies agreed within 0.13 meV per atom in nine of ten, but about one magnetic run in fifty ended in another state."}, "notes": ["A learned potential took the relaxation's first steps, and DFT finished it. No distortion of lower symmetry was looked for, except any that an order of spins or orbitals brings, so the crystal may be unstable against one.", "The hull is built from a list of measured and predicted phases of these elements, in the same method. Most of those were relaxed by a learned potential and then loosely by DFT, which in a few left the potential's cell as it was.", "In our tests the cohesive energies of 22 transition metals missed by 0.4 eV per atom on average, and a compound carries its elements' errors in proportion.", "The states at the Fermi level are averaged over about 0.1 eV.", "Our list of phases has no other structure of this formula, so none was compared."], "structure": {"origin_choice": 2, "cell": {"a": 3.791, "c": 9.059}, "sites": [["Sr", "2c", 0.25, 0.25, 0.359], ["Ni", "2a", 0.75, 0.25, 0], ["Ge", "2c", 0.25, 0.25, 0.8437], ["N", "2c", 0.25, 0.25, 0.6437]], "relaxed_in": "r²SCAN", "before_relaxation": {"source": "a calculated one from the Alexandria database", "space_group": "P4/nmm", "origin_choice": 2, "cell": {"a": 3.826, "c": 9.113}, "sites": [["Sr", "2c", 0.25, 0.25, 0.3591], ["Ni", "2a", 0.75, 0.25, 0], ["Ge", "2c", 0.25, 0.25, 0.8426], ["N", "2c", 0.25, 0.25, 0.6423]]}}, "values": {"formation_energy_eV_per_atom": -0.657, "energy_above_hull_meV_per_atom": 0, "cohesive_energy_eV_per_atom": 4.44, "band_gap_eV": 0.0, "states_at_fermi_level_per_eV_per_atom": 0.3, "unenhanced_sommerfeld_coefficient_mJ_per_K2_per_mol_of_atoms": 0.7, "density_g_per_cm3": 5.94, "volume_Å3_per_atom": 16.28, "magnetic_order": "none", "dimensions_of_bonding": 3, "is_polar": false, "nearest_neighbours_Å": {"Ge–N": 1.81, "Ni–Ge": 2.37, "Sr–N": 2.58}, "neighbours": {"Sr": "5 N (1 at 2.58 and 4 at 2.68 Å) and 4 Ge at 3.25 Å [SrN₅ square pyramid]", "Ni": "4 Ge at 2.37 Å and 4 Ni at 2.68 Å", "Ge": "1 N at 1.81 Å, 4 Ni at 2.37 Å and 4 Sr at 3.25 Å", "N": "1 Ge at 1.81 Å and 5 Sr (1 at 2.58 and 4 at 2.68 Å) [NGeSr₅ octahedron]"}, "shortest_distances_of_other_pairs_Å": {"Sr–Sr": 3.7, "Sr–Ni": 3.76, "Ge–Ge": 3.79}, "lowest_mixture_of_other_formulas": [{"formula": "SrNi5Ge3", "space_group": "Cmcm", "share_of_atoms": 0.409, "formation_energy_eV_per_atom": -0.428, "structure_is_from": "Alexandria"}, {"formula": "Sr2GeN2", "space_group": "P4_2/mbc", "share_of_atoms": 0.341, "formation_energy_eV_per_atom": -0.819, "structure_is_from": "the Materials Project"}, {"formula": "SrGeN2", "space_group": "C2/c", "share_of_atoms": 0.182, "formation_energy_eV_per_atom": -0.735, "structure_is_from": "Alexandria"}, {"formula": "SrNiN", "space_group": "Pnma", "share_of_atoms": 0.068, "formation_energy_eV_per_atom": -0.643, "structure_is_from": "the Materials Project"}], "energy_above_that_mixture_meV_per_atom": -26}, "notes_on_the_results": {"notes": ["Through its 5 N, Sr shares edges with 8 Sr, and corners with 4 Sr (Sr–N–Sr 179°). That count leaves out Ni and Ge.", "The formation energy is relative to fcc Sr (ferromagnetic in r²SCAN, unlike the real metal; the moments lower that metal by about 8 meV per Sr atom), ferromagnetic fcc Ni, diamond Ge and N₂ molecules.", "The relaxed crystal is itself among the listed phases, one from Alexandria.", "No lower state came from starting with parallel or opposed spins.", "Its electrons could fill whole bands, but these overlap the next by at least 1.32 eV."]}, "run_times": {"relaxation_and_ground_state": ["The learned potential PET-OMat, first guess at the structure, which DFT may not use (8 atoms): 8 s on 4 vCPUs (Intel Xeon).", "r²SCAN single point, 8 runs: from 7 s (8 atoms, 256 k-points, light settings) to 19 s (16 atoms, 128 k-points, spin-polarised, light settings) on 4 vCPUs (AMD EPYC), summing to 1.7 min.", "r²SCAN single point, 2 runs (16 atoms, 128 k-points, spin-polarised, light settings): 12 to 14 s each on 16 vCPUs (AMD EPYC).", "r²SCAN relaxation (8 atoms, 294 k-points, 5 steps): 12 s on 4 vCPUs (AMD EPYC).", "r²SCAN relaxation (8 atoms, 648 k-points, 4 steps): 10 s on 16 vCPUs (AMD EPYC).", "r²SCAN single point with band energies (8 atoms, 384 k-points, bands at 160 k-points): 22 s on 4 vCPUs (AMD EPYC).", "Together these used 19 vCPU-minutes."]}}